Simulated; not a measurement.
{"formula": "RbNbTeO6", "space_group": "Imma", "property": "Bader charges", "method": {"name": "r²SCAN, with Bader's analysis of the density", "program": "our DFT code", "known_error": "In our tests on over 100 crystals, our DFT code's and VASP's mean charges of an element differed by 0.01 e in the median, and by about 0.3 e at most, in perchlorates, where our DFT code's match a calculation with all the electrons."}, "notes": ["Sites are numbered by element in the order of the structure's list, and are given only where an element's atoms differ by 0.05 e or more.", "A Bader charge is not an oxidation state: in a salt it's usually smaller, and in an alloy it also counts how the atoms share the space.", "Our own script averages the atoms' charges, and gives any maximum of the density on a bond between two like atoms of a non-metal or metalloid to those atoms.", "The values leave out spin–orbit coupling.", "The remaining notes are on the crystal's structure and ground state.", "In a wide-gap oxide of Ti, V, Nb, Ta, Mo or W, the gap in r²SCAN is typically 0 to 15% below the measured edge of absorption, by our tests."], "values": {"mean_charges_e": {"Rb": 0.92, "Nb": 2.94, "Te": 3.53, "O": -1.23}, "charges_of_unlike_sites_e": {"O1": -1.25, "O2": -1.2, "O3": -1.23}, "mean_basin_volumes_Å3": {"Rb": 29.0, "Nb": 8.8, "Te": 8.3, "O": 15.0}}, "structure": {"cell": {"a": 7.218, "b": 7.333, "c": 10.311}, "sites": [["Rb", "4e", 0, 0.25, 0.6285], ["Nb", "4a", 0, 0, 0], ["Te", "4c", 0.25, 0.25, 0.25], ["O", "4e", 0, 0.25, 0.3207], ["O", "4e", 0, 0.25, 0.9362], ["O", "16j", 0.195, 0.0636, 0.1279]], "relaxed_in": "r²SCAN", "starting_structure": "a calculated one from the Materials Project"}, "ground_state": {"method": "r²SCAN", "program": "our DFT code", "energy_above_hull_meV_per_atom": 0, "magnetic_order": "none"}, "run_times": {"this_property": ["Our DFT code, r²SCAN single point with Bader charges (18 atoms, 5×5×5 k-mesh): 54 s on 4 vCPUs (Intel Xeon)."]}}